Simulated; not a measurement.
{"step": "CH3C(CH2)O* + O* → CH2C(CH2)O* + OH*", "face": "Ru(10-15)", "about": "Part of a network of reactions for the thermal atomic layer deposition of Ru on itself. The slab was cut from the crystal at rev-vdW-DF2's lattice (a = 2.711, c = 4.276 Å), and is 7.2 Å thick, with its lowest 50% of atoms held. It has narrow (0001) terraces, between steps of both close-packed sorts. In rev-vdW-DF2's tests of this slab with Cl, CO and an adatom, a finer k-mesh than the energies' moved an energy of adsorption by up to 0.01 eV (0.6%), a wider cell (where the site was the same) by 0.01 eV (0.6%), and more held layers by 0.13 eV (7.0%), where the percentages are of those energies' mean size.", "method": "Plane-wave PAW DFT in our DFT code. rev-vdW-DF2 made the structures and vibrations, from starts that learned potentials proposed, and r²SCAN+rVV10, optB88-vdW and RPBE are single points on those structures. optB88-vdW is close kin to rev-vdW-DF2, so their agreement shows little, and RPBE has no dispersion, so it binds large fragments too weakly. A star marks what is adsorbed. Each fragment is alone in its cell on a clean face, where a film that grows is crowded and rough. Energies are electronic, with no zero-point energy unless they say so. The slab is Ru80, with its lowest 40 atoms held, in a cell of 1.35 nm² by 25 Å, with a dipole correction. Its k-mesh is 2×2 shifted for structures and 3×3 for energies, which are extrapolated from a Gaussian smearing of 0.2 eV. Each energy had a search for lower electronic states. rev-vdW-DF2's also tested for a magnet, and the other methods have spin only where it found one. Wavenumbers are with the slab held still, so by the reduced mass the stretch of a bond to one of its atoms is too low, by up to about half where that atom is much the lighter. Reactants and products are each at their lowest found, and apart, from runs that aren't among those timed here. Atoms count as bonded within 1.22 times the sum of their covalent radii plus 0.1 Å, and hollows of different stacking aren't told apart.", "search": "The learned potential PET-MAD began 18 scans and 40 guesses with the bonds half made, and refined the lowest, which it also tried at 24 other places. Another learned potential climbed from 32 copies of the lowest tops. DFT tried 3 of the lowest paths, and a lower one may exist. Moves between sites and conformers are taken to be faster than the step. One calculator jumped between all these structures, which is the likely cause of any warning on its trajectory's energy.", "known_errors": ["Against 15 barriers of small molecules on Ru, Rh, Ir and NiAl, derived from measurements (three are those of functionals that match molecular beams, one of them RPBE), the mean absolute error was 0.41 eV (46% of the mean size) in rev-vdW-DF2, 0.50 (55%) in r²SCAN+rVV10, 0.35 (39%) in optB88-vdW and 0.16 (18%) in RPBE. On average rev-vdW-DF2 put the 7 from the gas 0.56 eV (77%) too low, the 5 splittings on the surface 0.29 eV (31%) too low and the 3 recombinations 0.28 eV (22%) too high. In rev-vdW-DF2, 29 differences between them of over 0.2 eV (0.87 on average) were 58% off, and 86% had the right sign. So rev-vdW-DF2 missed our pass mark (0.2 eV and 25%, with differences under 50% off and 85% right in sign). RPBE met it. Trends between faces are barely tested. No measured case had a halogen, a precursor or a large ligand, or was on Mo or a silicide.", "A random 162 steps were searched again on PET-MAD alone, about three times as hard and from another seed. In rev-vdW-DF2 its top was over 0.1 eV lower (about 14% of a typical barrier) in 24, and that much higher in 11. Only 10 of the lower ones were converged saddles that lead to the products, and those were at most 0.5 eV lower.", "As a test of the program alone, VASP made r²SCAN+rVV10 single points on the same structures for 1099 steps of smaller fragments without spin. Its barriers differed from our DFT code's by a mean 0.004 eV (0.6% of their mean size), and by at most 0.03."], "outcome": "The top is a saddle that was converged on DFT's forces, with a negative curvature along its mode. DFT relaxations from its two sides gave the structures before and after it. Those could stop at 0.05 eV/Å, so either may be a shelf and no true minimum.", "top_above_the_reactants_eV": {"rev-vdW-DF2": 1.38, "r²SCAN+rVV10": 1.42, "optB88-vdW": 1.42, "RPBE": 1.57, "range": "0.19 eV, 13% of their mean size (0.04 eV without RPBE)"}, "reaction_energy_eV": {"rev-vdW-DF2": 0.06, "r²SCAN+rVV10": 0.0, "optB88-vdW": 0.12, "RPBE": 0.25, "range": "0.25 eV, 233% of their mean size (0.12 eV without RPBE)", "signs": "too near zero to tell"}, "rates": {"about": "By transition-state theory, at kT/h over the highest in free energy of the top and the two sides, with no tunnelling, diffusion or count of equivalent paths. Where two fragments meet, a constant is per site, and is to be multiplied by both coverages. The adsorbate's atoms vibrate harmonically on a rigid slab, with imaginary modes and those under 50 cm⁻¹ raised to that, which understates the entropy of what is loosely bound.", "°C": [200, 300, 400], "forward": {"rev-vdW-DF2_zero_point_change_to_the_top_eV": -0.16, "rev-vdW-DF2_prefactor_over_the_top_at_300_°C_per_s": "1.4e+12", "log10_rate_constant_per_s": {"rev-vdW-DF2": [-0.9, 1.4, 3.0], "r²SCAN+rVV10": [-1.3, 1.1, 2.7], "optB88-vdW": [-1.3, 1.1, 2.8], "RPBE": [-2.8, -0.2, 1.7], "range": [1.9, 1.6, 1.3], "range_without_RPBE": [0.4, 0.3, 0.3]}}, "backward": {"rev-vdW-DF2_zero_point_change_to_the_top_eV": -0.16, "rev-vdW-DF2_prefactor_over_the_top_at_300_°C_per_s": "6.1e+12", "log10_rate_constant_per_s": {"rev-vdW-DF2": [0.3, 2.5, 4.1], "r²SCAN+rVV10": [-0.7, 1.7, 3.3], "optB88-vdW": [0.6, 2.8, 4.3], "RPBE": [0.4, 2.6, 4.2], "range": [1.3, 1.1, 1.0], "range_without_RPBE": [1.3, 1.1, 1.0]}}}, "in_rev-vdW-DF2": {"apart": {"CH3C(CH2)O*": "C to 1 Ru (×2); O to 1 Ru", "O*": "O to 2 Ru", "CH2C(CH2)O*": "C to 1 Ru (×2); O to 1 Ru", "OH*": "O to 2 Ru"}, "along_the_path": {"before": {"eV_against_the_top_on_the_structures_mesh": -1.18, "parting_C5–H8_Å": 1.1, "forming_H8–O10_Å": 2.81, "bonded": "C to 1 Ru (×2); O to 1 Ru; O to 3 Ru"}, "top": {"eV_against_the_top_on_the_structures_mesh": 0.0, "parting_C5–H8_Å": 1.54, "forming_H8–O10_Å": 1.15, "bonded": "C to 1 Ru; O to 1 Ru; O to 3 Ru"}, "after": {"eV_against_the_top_on_the_structures_mesh": -0.11, "parting_C5–H8_Å": 2.17, "forming_H8–O10_Å": 0.99, "bonded": "C to 1 Ru; O to 1 Ru; O to 3 Ru"}}, "at_the_top": {"bonds_to_the_slab_Å": {"C1–Ru(s)": [2.11], "O9–Ru(s)": [2.0], "O10–Ru(s)": [2.1, 2.17, 2.19]}, "own_bonds_Å": {"C1–C4": 1.48, "C4–C5": 1.41, "C4–O9": 1.32, "H8–O10": 1.15}, "bader_charge_e": -1.2, "bader_charges_e": {"C1": -0.22, "C4": 0.66, "C5": -0.17, "O9": -1.07, "O10": -1.0}, "work_function_eV": {"clean": 4.87, "with_it": 4.78}, "d_band_centre_of_the_bonded_atoms_when_clean_eV": -1.38, "largest_move_of_a_slab_atom_Å": 0.07, "wavenumbers_cm-1": "1014i 111 115 133 188 253 269 305 394 436 531 537 576 633 647 879 887 961 989 1051 1126 1192 1271 1322 1371 1484 2817 3007 3014 3101", "structure_Å": "C1 0.00 0.00 1.69; H2 0.96 0.13 2.24; H3 -0.48 -0.94 1.99; C4 -0.83 1.19 1.94; C5 -2.07 1.15 2.60; H6 -2.44 2.11 2.98; H7 -2.25 0.28 3.24; H8 -3.33 0.88 1.76; O9 -0.34 2.35 1.55; O10 -4.31 0.72 1.17; Ru(s) 1.10 -0.08 -0.11; Ru(s) 0.79 2.61 -0.09; Ru(s) -3.54 0.79 -0.78; Ru(s) -5.43 -0.76 0.01; Ru(s) -5.71 1.90 0.01"}}, "run_times": ["a search for a fragment's poses with the learned potential PET-MAD (89 atoms): 736 s on 16 vCPUs (Intel Xeon).", "a search for a step's saddles with the learned potential PET-MAD (90 atoms): 1,061 s on 16 vCPUs (Intel Xeon).", "rev-vdW-DF2 search for a saddle and its ends in our DFT code, with the learned potential PET-MAD choosing the steps, 2 runs (90 atoms): 1,351 to 2,133 s each on 16 vCPUs (AMD EPYC, Intel Xeon).", "rev-vdW-DF2 relaxation of a slab in our DFT code (80 atoms): 45 s on 16 vCPUs (AMD EPYC).", "rev-vdW-DF2 single point on a slab in our DFT code, with a search for lower electronic states, 3 runs (80 to 90 atoms): 31 to 414 s each on 16 vCPUs (AMD EPYC).", "r²SCAN+rVV10 single point on a slab in our DFT code, with a search for lower electronic states, 2 runs (80 to 90 atoms): 170 to 341 s each on 16 vCPUs (AMD EPYC, Intel Xeon).", "optB88-vdW single point on a slab in our DFT code, with a search for lower electronic states, 2 runs (80 to 90 atoms): 45 to 78 s each on 16 vCPUs (AMD EPYC).", "RPBE single point on a slab in our DFT code, with a search for lower electronic states, 2 runs (80 to 90 atoms): 39 to 149 s each on 16 vCPUs (AMD EPYC, Intel Xeon).", "searches for saddles and their ends with a learned potential, and not DFT (90 atoms): 31 s on one shared H100.", "rev-vdW-DF2 force constants of an adsorbate by finite differences in our DFT code, 2 runs (90 atoms): 908 to 963 s each on 16 vCPUs (AMD EPYC)."]}